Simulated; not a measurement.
{"formula": "VF4", "space_group": "P2_1/c", "property": "surface energy and band edges", "of": {"face": "(1 0 0)", "termination": "F, with F at 1.12 Å and V at 1.61 Å beneath it as cut"}, "method": {"name": "r²SCAN+U+rVV10 (U = 1 eV on V) on a slab, with HSE06 for the band edges that are marked so", "program": "dft", "known_error": "Magnets with a gap are untested, and on ten faces of other crystals ionisation energies were on average 0.8 eV too low in r²SCAN and 0.4 eV off in HSE06, and up to 1.7 and 1.1 too low. No slab in those tests had a U."}, "notes": ["The slab was started in the crystal's magnetic order, and no other was tried at the face.", "Layers, chains or molecules can stay where the learned potential left them, with forces under the limit, so the outer atoms' moves are unsure.", "The moments are sizes, for each element's outermost atoms, however deep those lie. Each is within a sphere whose radius is about 0.4 of its atom's shortest bond, so a change in that bond at the face changes the value by that alone.", "The cut breaks no bond between nearest neighbours.", "In the slab's middle, the orbitals that have a U started from the crystal's own filling. Near its faces they went on from a thinner slab's, which had started from that too. The free atoms were slightly shaken. The outer ions' other fillings weren't searched, and one may lie lower.", "The slab is bare and stoichiometric. A learned potential (PET-OMat) chose its cut and starting positions, from which r²SCAN+U+rVV10 relaxed it, with its middle held. A reconstruction may have been missed.", "The remaining notes are on the crystal's structure and ground state.", "In our tests on five chlorides and bromides, the gap in r²SCAN with a U was up to 1.5 eV too narrow. We have tested no fluoride, whose gap may be several eV too narrow.", "r²SCAN+U+rVV10 can choose the wrong magnetic order, or give one to a crystal that really has none.", "A U can give moments to a compound with one d electron that really has none, as it does the metal SrVO₃, and VO₂, whose ions really pair."], "caution": "Some of these results are doubtful; see the notes after them.", "values": {"surface_energy_J_per_m2": 0.14, "cleavage_energy_meV_per_A2": 17.4, "ionisation_energy_eV": 8.99, "electron_affinity_eV": 6.88, "ionisation_energy_hse06_eV": 10.45, "electron_affinity_hse06_eV": 6.43, "gap_at_face_eV": 2.12, "tensile_surface_stress_averaged_over_directions_N_per_m": 0.0, "outer_atoms_move_out_from_slab_middle_A": {"F": 0.01}, "moment_within_spheres_of_topmost_atoms_μB": {"V": 0.75}, "their_moment_within_spheres_in_the_crystal_μB": {"V": 0.75}}, "structure": {"cell": {"a": 5.201, "b": 4.931, "c": 5.333, "beta": 118.1}, "sites": [["V", "2a", 0, 0, 0], ["F", "4e", 0.1055, 0.1879, 0.3516], ["F", "4e", 0.3507, 0.625, 0.6357]], "relaxed_in": "r²SCAN+U+rVV10 (U = 1 eV on V)", "starting_structure": "a measured one from the Crystallography Open Database", "slab": {"atoms": 50, "thickness_A": 22.9, "surface_cell": {"a": 4.93, "b": 5.33, "gamma": 90.0}}}, "ground_state": {"method": "r²SCAN+U+rVV10", "program": "dft", "energy_above_hull_meV_per_atom": 0, "magnetic_order": "antiferromagnetic"}, "notes_on_the_results": {"notes": ["In HSE06 the crystal and the slab may have their open shells in different states, so its band edges are less sure.", "The remaining notes are on the crystal's structure and ground state.", "Its volume ends 6% smaller than in the measured structure from which it began. The calculation leaves out thermal and zero-point expansion."]}, "run_times": {"this_property": ["The learned potential PET-OMat, first guess at the structure, which DFT may not use (10 atoms): 10 s on 4 vCPUs (AMD EPYC).", "The learned potential PET-OMat, screening and relaxations of candidate slabs, 3 runs (at most 96 atoms): from 57 s (1 face) to 3.5 min (14 faces) on 16 vCPUs (Intel Xeon), summing to 6.4 min.", "r²SCAN+U+rVV10 relaxation in a fixed cell, 9 runs (spin-polarised): from 13 s (10 atoms, 90 k-points, 5 steps) to 4.6 min (70 atoms, 6 k-points, cell with vacuum, 8 steps) on 16 vCPUs (AMD EPYC), summing to 16 min.", "r²SCAN+U+rVV10 single point, 13 runs (spin-polarised): from 6 s (10 atoms, 150 k-points) to 2.1 min (70 atoms, 18 k-points, cell with vacuum) on 16 vCPUs (AMD EPYC), summing to 9.1 min.", "r²SCAN+U+rVV10 single point with band energies, 3 runs (spin-polarised, cell with vacuum): from 1.9 min (50 atoms, 20 k-points, bands at 38 k-points) to 5.1 min (110 atoms, 6 k-points, bands at 17 k-points) on 16 vCPUs (AMD EPYC), summing to 11 min.", "r²SCAN+U+rVV10 single point with band energies (10 atoms, 64 k-points, bands at 1 k-point, spin-polarised): 13 s on 4 vCPUs (AMD EPYC).", "HSE06 single point with band energies (10 atoms, 64 k-points, bands at 3 k-points, spin-polarised): 32 s on 16 vCPUs (AMD EPYC).", "HSE06 single point, 2 runs (spin-polarised, cell with vacuum): 7.7 min (30 atoms, 9 k-points) and 62 min (50 atoms, 8 k-points) on 16 vCPUs (AMD EPYC).", "HSE06 single point (70 atoms, 4 k-points, spin-polarised, cell with vacuum): 65 min on 32 vCPUs (AMD EPYC).", "Together these used 65 vCPU-hours.", "These runs were for 3 cuts of its faces together."]}}